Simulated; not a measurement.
{"formula": "MnFe2Ge3", "space_group": "Cmmm", "property": "pair of antisites", "of": {"defect": "Fe and Mn on each other's sites", "charge": 0}, "method": {"name": "r²SCAN supercell, relaxed in a fixed cell", "program": "dft", "known_error": "It wasn't checked against measurement; in our tests larger cells changed it by up to 0.52 eV, and may change it by more where the two atoms aren't neighbours or leave their sites."}, "notes": ["Those differ slightly, which adds to the error of any difference between the runs, and can by itself fail a check.", "Two nearby atoms of unlike elements, from among Fe, Ge and Mn, were exchanged in an antiferromagnetic supercell of 48 atoms that repeats every 9.6 Å, and all atoms were relaxed in the fixed cell.", "An element's sites are numbered in the order in which the structure lists them.", "The remaining notes are on the crystal's structure and ground state.", "r²SCAN puts the magnetic metals Cr, Fe and Co too low in energy beside many of their compounds, so one that has been made can seem unstable, most of all where that element is among its competing phases.", "r²SCAN can give a metal moments that are too large, or that the real one lacks, and can choose the wrong order."], "structure": {"cell": {"a": 4.949, "b": 8.704, "c": 4.101}, "sites": [["Mn", "2a", 0, 0, 0], ["Fe", "4e", 0.25, 0.25, 0], ["Ge", "2b", 0.5, 0, 0], ["Ge", "4j", 0, 0.1671, 0.5]], "relaxed_in": "r²SCAN", "starting_structure": "a calculated one from the Open Quantum Materials Database"}, "values": {"energy_to_exchange_two_nearby_atoms_eV": 0.01}, "ground_state": {"method": "r²SCAN", "program": "dft", "energy_above_hull_meV_per_atom": 54, "magnetic_order": "antiferromagnetic"}, "notes_on_the_results": {"notes": ["The cheapest pair is Fe–Mn (2.50 Å), whose exchange takes 0.01 eV.", "The mean distance to the atoms that were nearest to each site goes from 2.50 to 2.50 Å with Mn on Fe's site (3 Fe, 1 Mn and 6 Ge) and from 2.50 to 2.50 Å with Fe on Mn's site (1 Mn, 3 Fe and 6 Ge).", "The exchanged atoms' moments: Mn +2.4 μB, against +2.5 on its own site; Fe +2.3 μB, against +2.1 on its own site. Each is counted in a sphere whose size follows the atom's shortest bond, so part of a change can come from that. It has a net moment of 0.05 μB.", "A learned potential (PET-OMat) gave DFT its first guess, and found no other low minimum by pushing the atoms around this pair, leaving aside any in which it goes back. Further pairs were relaxed only with that potential, which puts Fe–Ge2 (2.50 Å), Ge2–Mn (2.51 Å), Fe–Ge1 (2.50 Å) and Ge1–Mn (2.47 Å) higher, though it can misrank them."]}, "run_times": {"this_property": ["The learned potential PET-OMat, relaxations of a supercell with an antisite pair (48 atoms, 5 defect positions): 23 s on 16 vCPUs (Intel Xeon).", "r²SCAN relaxation in a fixed cell (48 atoms, 3×3×3 k-mesh, spin-polarised, 4 steps): 6 s on one H100 GPU.", "r²SCAN relaxation in a fixed cell (48 atoms, 3×3×3 k-mesh, spin-polarised, 4 steps): 84 s on 16 vCPUs (AMD EPYC).", "r²SCAN single point, 2 runs (spin-polarised): 15 s (12 atoms, 108 k-points) and 4.3 min (48 atoms, 3×3×3 k-mesh) on 4 vCPUs.", "r²SCAN single point (12 atoms, 864 k-points, spin-polarised): 12 s on 16 vCPUs (AMD EPYC).", "r²SCAN single point (48 atoms, 6×6×6 k-mesh, spin-polarised): 11 s on one H100 GPU.", "r²SCAN single point, with its SCF unconverged (48 atoms, 3×3×3 k-mesh, spin-polarised): 14 min on 16 vCPUs (AMD EPYC).", "r²SCAN single point (48 atoms, 3×3×3 k-mesh, spin-polarised): 2.4 min on one H100 GPU.", "Together these used 4.5 vCPU-hours and 2.7 min of an H100.", "Its runs, timed or not, include those on the perfect crystal."]}}